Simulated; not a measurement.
{"formula": "Zn2TeSe", "space_group": "P-4m2", "property": "quasiparticle band gap", "method": {"name": "G₀W₀ from r²SCAN, without phonons or spin–orbit coupling, but for the values that name the coupling", "program": "dft", "known_error": "In our tests on 16 semiconductors with heavy atoms, none an oxide, G₀W₀ from r²SCAN missed the measured band gap by 0.2 eV on average without spin–orbit coupling, and by 0.13 with it."}, "notes": ["For the gap with spin–orbit coupling, each band edge is moved as the coupling moves it in r²SCAN.", "The DFT code gives the quasiparticle levels, and our own scripts extrapolate them in plane waves and k-points and interpolate them onto a denser mesh of k-points."], "caution": "The crystal's structure or ground state is in some doubt; see the notes after the results.", "values": {"band_gap_eV": 2.29, "gap_type": "direct", "valence_top_at": "Γ", "conduction_bottom_at": "Γ", "least_direct_gap_eV": 2.29, "numerical_error_eV": 0.06, "quasiparticle_weight_at_valence_top": 0.78, "quasiparticle_weight_at_conduction_bottom": 0.8, "gap_between_the_same_states_in_r²SCAN_eV": 1.51, "gap_between_the_same_states_with_bare_exchange_eV": 7.5, "band_gap_with_spin_orbit_eV": 2.06, "least_direct_gap_with_spin_orbit_eV": 2.06}, "measured": ["Measured on ZnSe0.5Te0.5 (alloy, F-43m): band gap 2.12 eV.", "Measured on ZnSe0.5Te0.5 (alloy, F-43m): band gap 2.3 eV."], "structure": {"cell": {"a": 4.152, "c": 5.847}, "sites": [["Zn", "2g", 0, 0.5, 0.2686], ["Te", "1a", 0, 0, 0], ["Se", "1c", 0.5, 0.5, 0.5]], "relaxed_in": "r²SCAN+rVV10", "starting_structure": "an ordered model of a disordered alloy, made by putting other elements into a structure from the Materials Project or the Crystallography Open Database and relaxing it with the learned potential PET-OMat"}, "ground_state": {"method": "r²SCAN+rVV10", "program": "dft", "energy_above_hull_meV_per_atom": 25, "band_gap_eV": 1.47, "band_gap_with_spin_orbit_eV": 1.24, "magnetic_order": "none"}, "notes_on_the_results": {"notes": ["G₀W₀ starts from r²SCAN without rVV10, whose gap on this structure is 1.51 eV.", "On 108 k-points, with the screening and the empty bands cut off at 100 eV, G₀W₀'s gap is an unconverged 2.23 eV. Extrapolating the mesh, from 64 and 108 points, changes that by +0.01 eV. Extrapolating the basis, by runs with harder PAW files and cutoffs of up to 400 eV on a coarser mesh, and by a remainder that is fitted to higher cutoffs in small cells, changes it by +0.04 eV. The numerical error is about ±0.06 eV, mostly from the basis.", "The remaining notes are on the crystal's structure and ground state.", "Another structure of this formula, one from Alexandria in space group I-42d, lies 11 meV per atom below the crystal."]}, "run_times": {"this_property": ["G₀W₀@r²SCAN quasiparticle energies with their ground state, 6 runs (4 atoms): from 6 s (4 k-points, 257 bands, 100 eV screening cutoff) to 37 s (4 k-points, 1,867 bands, 400 eV screening cutoff) on 4 vCPUs (AMD EPYC), summing to 95 s.", "r²SCAN+rVV10 single point with band energies (4 atoms, 96 k-points, bands at 26 k-points): 6 s on 4 vCPUs (AMD EPYC).", "r²SCAN single point, 2 runs (4 atoms): 8 s (96 k-points) and 14 s (392 k-points) on 4 vCPUs (Intel Xeon).", "r²SCAN single point with band energies, 2 runs (4 atoms, 96 k-points): 7 s (bands at 3 k-points) and 19 s (bands at 78 k-points) on 4 vCPUs (Intel Xeon).", "r²SCAN+SOC single point with band energies (4 atoms, 96 k-points, with a search for the band edges over many further k-points): 8 s on 16 vCPUs (AMD EPYC).", "Together these used 12 vCPU-minutes."]}}